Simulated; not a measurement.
{"step": "CH3OH* → CH2OH* + H*", "covered_by": "O*, 12 in the cell, or 11.9 a nm²", "face": "Rh(111)", "about": "Part of a network of reactions for the thermal atomic layer deposition of Rh on itself. The slab was cut from the crystal at rev-vdW-DF2's lattice (a = 3.811 Å), and is 6.6 Å thick, with its lowest 50% of atoms held. In rev-vdW-DF2's tests of this slab with Cl, CO and an adatom, a finer k-mesh than the energies' moved an energy of adsorption by up to 0.01 eV (0.6%), a wider cell (where the site was the same) by 0.04 eV (2.1%), and more held layers by 0.06 eV (3.0%), where the percentages are of those energies' mean size. The clean slab has no moment in rev-vdW-DF2, but r²SCAN+rVV10 has a magnetic state that is 3 meV an atom lower, which isn't used.", "method": "Plane-wave PAW DFT in our DFT code. rev-vdW-DF2 made the structures and vibrations, from starts that learned potentials proposed, and r²SCAN+rVV10, optB88-vdW and RPBE are single points on those structures. optB88-vdW is close kin to rev-vdW-DF2, so their agreement shows little. RPBE has no dispersion, so it binds large fragments too weakly, to the slab and to each other. A star marks what is adsorbed. Energies are electronic, with no zero-point energy unless they say so. PET-MAD ran with D3 dispersion. The slab is Rh64, with its lowest 32 atoms held, in a cell of 1.01 nm² by 25 Å, with a dipole correction. Its k-mesh is 2×2 shifted for structures and 3×3 shifted for energies, which are extrapolated from a Gaussian smearing of 0.2 eV. Each energy had a search for lower electronic states. rev-vdW-DF2's also tested for a magnet, and the other methods have spin only where it found one. In a bond or a structure the slab's atoms are marked (s) and the layer's (l), and z is from the slab's highest atom under the layer alone. Atoms count as bonded within 1.22 times the sum of their covalent radii plus 0.1 Å, and hollows of different stacking aren't told apart. Wavenumbers are with the slab held still, so by the reduced mass the stretch of a bond to one of its atoms is too low, by up to about half where that atom is much the lighter. The layer is held still too, so the stretch of a heavy atom's bond to one of its light atoms can be several times too low. The layer's copies are spectators, and whatever the equation names is added to them. Every structure has that same count, which stay whole on the slab but are arranged anew, and its energy is taken against the layer alone, as its own search arranged it, which needn't be the lowest way. What is added can squeeze the spectators into the rest of a small cell, which can cost more than on a wide face at this coverage. Only a metal atom that is added, bare or in a complex, may bond to spectators, and not if one of its ligands is their like. Any other bond to one counts as another species, and so as another step. Whether such a layer would form, or last at a process's temperature, isn't tested here. Each reactant and product is at its lowest found, in a cell of its own with the whole layer.", "the_layer_alone_in_rev-vdW-DF2": {"copies_by_their_bonds": {"O to 3 Rh": 12}}, "search": "The learned potential PET-MAD began 18 scans and 40 guesses with the bonds half made, tried tops in 112 further arrangements of the spectators, and refined the lowest. DFT tried 2 of its lowest paths, and a lower one may exist. Moves between sites, of the spectators too, are taken to be faster than the step.", "known_errors": ["Against 15 barriers of small molecules on Ru, Rh, Ir and NiAl, derived from measurements (three are those of functionals that match molecular beams, one of them RPBE), the mean absolute error was 0.41 eV (46% of the mean size) in rev-vdW-DF2, 0.50 (55%) in r²SCAN+rVV10, 0.35 (39%) in optB88-vdW and 0.16 (18%) in RPBE. On average rev-vdW-DF2 put the 7 from the gas 0.56 eV (77%) too low, the 5 splittings on the surface 0.29 eV (31%) too low and the 3 recombinations 0.28 eV (22%) too high. In rev-vdW-DF2, 29 differences between them of over 0.2 eV (0.87 on average) were 58% off, and 86% had the right sign. So rev-vdW-DF2 missed our pass mark (0.2 eV and 25%, with differences under 50% off and 85% right in sign). RPBE met it. Trends between faces are barely tested. No measured case had a halogen, a precursor or a large ligand, or was on Mo or a silicide.", "That check is of clean faces. Among spectators only two values were checked, water's binding among O on Ru and CO's barrier to burning among O on Rh (with 0.44 of a layer, against the measured 0.5), and the mean absolute error was 0.18 eV (20% of the mean size) in rev-vdW-DF2, 0.33 (37%) in r²SCAN+rVV10, 0.18 (21%) in optB88-vdW and 0.27 (30%) in RPBE. These are too few for a pass.", "A lower arrangement may exist. A fragment that is no step's reactant has seldom had such a start.", "Of 161 random states and tops on covered faces, a search twice as long from another seed found one lower by over 0.1 eV for 29 (18%), by 1.12 eV at most, and only a higher one for 25. It found one for 1 of the 2 that had none.", "In 14 random cases with no spin in the narrower cells, VASP's r²SCAN+rVV10 gave the saddles' heights over their two ends within 0.008 eV of this program's on average (1.0% of their mean size), and 0.04 eV at worst."], "outcome": "The top is a saddle that was converged on DFT's forces, with a negative curvature along its mode. DFT relaxations from its two sides gave the structures before and after it. Those could stop at 0.05 eV/Å, so either may be a shelf and no true minimum.", "top_above_the_reactants_eV": {"covered": {"rev-vdW-DF2": 1.07, "r²SCAN+rVV10": 1.09, "optB88-vdW": 1.18, "RPBE": 1.22, "range": "0.15 eV, 13% of their mean size (0.11 eV without RPBE)"}, "clean": {"rev-vdW-DF2": 0.68, "r²SCAN+rVV10": 0.65, "optB88-vdW": 0.79, "RPBE": 0.89}}, "top_above_the_free_molecule_eV": {"covered": {"rev-vdW-DF2": 0.28, "r²SCAN+rVV10": 0.06, "optB88-vdW": 0.29, "RPBE": 1.11, "range": "1.05 eV, 241% of their mean size (0.23 eV without RPBE)", "signs": "agree"}, "clean": {"rev-vdW-DF2": 0.02, "r²SCAN+rVV10": -0.18, "optB88-vdW": 0.1, "RPBE": 0.86}}, "top_above_the_products_eV": {"covered": {"rev-vdW-DF2": 0.27, "r²SCAN+rVV10": 0.35, "optB88-vdW": 0.3, "RPBE": 0.28, "range": "0.08 eV, 27% of their mean size (0.08 eV without RPBE)"}, "clean": {"rev-vdW-DF2": 0.81, "r²SCAN+rVV10": 0.86, "optB88-vdW": 0.83, "RPBE": 0.78}}, "reaction_energy_eV": {"covered": {"rev-vdW-DF2": 0.8, "r²SCAN+rVV10": 0.74, "optB88-vdW": 0.88, "RPBE": 0.94, "range": "0.20 eV, 24% of their mean size (0.14 eV without RPBE)", "signs": "agree"}, "clean": {"rev-vdW-DF2": -0.13, "r²SCAN+rVV10": -0.22, "optB88-vdW": -0.04, "RPBE": 0.12}}, "rise_of_the_top_from_the_clean_face_eV": {"rev-vdW-DF2": 0.26, "r²SCAN+rVV10": 0.24, "optB88-vdW": 0.19, "RPBE": 0.24, "range": "0.07 eV, 30% of their mean size (0.07 eV without RPBE)", "signs": "agree"}, "rates": {"about": "By transition-state theory, at kT/h over the highest in free energy of the top and the two sides, with no tunnelling, diffusion or count of equivalent paths. Where two fragments meet, a constant is per site, and is to be multiplied by both coverages. The adsorbate's atoms vibrate harmonically on a rigid slab, with imaginary modes and those under 50 cm⁻¹ raised to that, which understates the entropy of what is loosely bound. They leave out the layer's own vibrations and the entropy of its arrangements.", "°C": [200, 300, 400], "forward": {"rev-vdW-DF2_zero_point_change_to_the_top_eV": -0.17, "rev-vdW-DF2_prefactor_over_the_top_at_300_°C_per_s": "4.5e+12", "log10_rate_constant_per_s": {"rev-vdW-DF2": [3.0, 4.8, 6.0], "r²SCAN+rVV10": [2.8, 4.6, 5.8], "optB88-vdW": [1.8, 3.8, 5.2], "RPBE": [1.4, 3.4, 4.9], "range": [1.6, 1.4, 1.1], "range_without_RPBE": [1.2, 1.0, 0.8]}}, "backward": {"rev-vdW-DF2_zero_point_change_to_the_top_eV": -0.04, "rev-vdW-DF2_prefactor_over_the_top_at_300_°C_per_s": "1.4e+13", "log10_rate_constant_per_s": {"rev-vdW-DF2": [10.6, 11.1, 11.4], "r²SCAN+rVV10": [9.7, 10.4, 10.9], "optB88-vdW": [10.3, 10.8, 11.2], "RPBE": [10.4, 11.0, 11.3], "range": [0.9, 0.7, 0.5], "range_without_RPBE": [0.9, 0.7, 0.5]}}, "from_the_gas": {"about": "Of an ideal gas that is trapped at every collision, and then either leaves or takes this step, on 15 sites a nm². It assumes a free way to where the path begins, which may be a ready hole in the layer, so the real chance may be orders of magnitude lower.", "collisions_per_site_and_s_at_10_Pa": [14000.0, 13000.0, 12000.0], "log10_chance_per_collision_if_the_way_in_is_free": {"rev-vdW-DF2": [-6.2, -5.7, -5.3], "r²SCAN+rVV10": [-3.8, -3.7, -3.6], "optB88-vdW": [-6.2, -5.7, -5.3], "RPBE": [-15.0, -12.9, -11.5], "range": [11.2, 9.2, 7.9], "range_without_RPBE": [2.4, 2.0, 1.7]}}}, "in_rev-vdW-DF2": {"apart": {"CH3OH*": "O to 1 Rh", "CH2OH*": "C to 1 Rh", "H*": "H to 3 Rh"}, "along_the_path": {"before": {"eV_against_the_top_on_the_structures_mesh": -0.65, "parting_C1–H3_Å": 1.18, "bonded": "H to 1 Rh"}, "top": {"eV_against_the_top_on_the_structures_mesh": 0.0, "parting_C1–H3_Å": 1.65, "bonded": "C to 1 Rh; H to 1 Rh"}, "after": {"eV_against_the_top_on_the_structures_mesh": -0.22, "parting_C1–H3_Å": 2.24, "bonded": "C to 1 Rh; H to 3 Rh"}}, "at_the_top": {"bonds_to_the_slab_Å": {"C1–Rh(s)": [2.4], "H3–Rh(s)": [1.66]}, "own_bonds_Å": {"C1–H2": 1.1, "C1–H4": 1.09, "C1–O5": 1.35, "O5–H6": 0.98}, "bader_charge_e": 0.24, "bader_charges_e": {"C1": 0.51, "H2": 0.08, "H3": -0.01, "H4": 0.12, "O5": -1.05, "H6": 0.59}, "work_function_eV": {"the_layer_alone": 6.73, "with_it": 5.97}, "wavenumbers_cm-1": "847i 86 122 159 190 322 506 555 794 1077 1099 1205 1354 1423 1705 2944 3078 3520", "to_the_nearest_spectators_Å": ["H6–O(l) 2.06", "H4–O(l) 2.33", "H4–O(l) 2.52"], "structure_Å": "C1 0.00 0.00 2.28; H2 1.00 -0.08 2.73; H3 0.93 -0.62 1.07; H4 -0.38 1.03 2.28; O5 -0.93 -0.87 2.75; H6 -0.56 -1.78 2.80; Rh(s) -0.08 -0.03 -0.11; O(l) -0.07 -2.98 1.20; O(l) -0.08 3.08 1.22; O(l) -2.58 1.50 1.15"}}, "doubts": ["The barrier to getting through the layer from the gas has no estimate here, and may be what limits this step."], "run_times": ["a search for a fragment's layers with the learned potential PET-MAD (84 atoms): 712 s on 16 vCPUs (AMD EPYC).", "anneals by molecular dynamics, and relaxations with a learned potential, and not DFT (76 atoms): 110 s on one shared H100.", "relaxations with a learned potential, and not DFT (76 atoms): 1 s on one shared H100.", "rev-vdW-DF2 relaxation of a slab in our DFT code, 4 runs (76 atoms): 27 to 43 s each on 16 vCPUs (AMD EPYC).", "rev-vdW-DF2 single point on a slab in our DFT code, with a search for lower electronic states, 4 runs (76 to 82 atoms): 28 to 335 s each on 16 vCPUs (AMD EPYC).", "a search for a fragment's poses with the learned potential PET-MAD (70 atoms): 238 s on 16 vCPUs (AMD EPYC).", "a search for a step's saddles with the learned potential PET-MAD, 2 runs (70 to 82 atoms): 1,145 to 1,707 s each on 16 vCPUs (AMD EPYC).", "a search for a fragment's poses among spectators with the learned potential PET-MAD (82 atoms): 383 s on 16 vCPUs (Intel Xeon).", "rev-vdW-DF2 search for a saddle and its ends in our DFT code, with the learned potential PET-MAD choosing the steps (82 atoms): 908 s on 16 vCPUs (Intel Xeon).", "r²SCAN+rVV10 single point on a slab in our DFT code, with a search for lower electronic states, 2 runs (76 to 82 atoms): 159 to 192 s each on 16 vCPUs (AMD EPYC).", "optB88-vdW single point on a slab in our DFT code, with a search for lower electronic states, 2 runs (76 to 82 atoms): 63 to 96 s each on 16 vCPUs (AMD EPYC).", "RPBE single point on a slab in our DFT code, with a search for lower electronic states, 2 runs (76 to 82 atoms): 41 to 44 s each on 16 vCPUs (AMD EPYC).", "rev-vdW-DF2 force constants of an adsorbate by finite differences in our DFT code (82 atoms): 482 s on 16 vCPUs (AMD EPYC)."]}